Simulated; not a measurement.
{"formula": "RbIO2F2", "space_group": "Pca2_1", "property": "second-order optical susceptibility", "method": {"name": "r²SCAN perturbation theory to third order, for the electrons at low frequency with the ions held", "program": "The DFT code, with our own scripts for the figures over directions", "known_error": "In our tests on 17 crystals with gaps over 1.5 eV in r²SCAN, a main entry was typically 15% from the one measured with infrared light and at worst 3 times it, in NaNO₂, and small entries were far rougher."}, "notes": ["The response has local fields but no excitons, and keeps r²SCAN's own gap, which is about 4.8 eV on its k-mesh, though a mesh can miss the band edges.", "d is half of χ⁽²⁾, in Voigt's notation with x, y and z along a, b and c. Symmetry, and Kleinman's at low frequency, gives the entries that aren't listed, and all change sign in the inverted crystal.", "A powder's d is Kurtz and Perry's root mean square over orientations, which ignores phase matching. The largest d is a size, without its sign.", "Miller's ratio is the powder's d over the cube of the mean linear susceptibility.", "The values leave out spin–orbit coupling.", "The remaining notes are on the crystal's structure and ground state.", "The gap of a halide in r²SCAN is typically 25 to 35% too narrow, by our tests.", "With spin–orbit coupling a gap in r²SCAN is usually too narrow, so it needn't be nearer the real one than the gap without."], "structure": {"cell": {"a": 8.529, "b": 6.189, "c": 8.615}, "sites": [["Rb", "4a", 0.2096, 0.0343, 0], ["I", "4a", 0.0046, 0.4452, 0.2792], ["O", "4a", 0.034, 0.6335, 0.9747], ["O", "4a", 0.2028, 0.3569, 0.2571], ["F", "4a", 0.0692, 0.852, 0.7052], ["F", "4a", 0.0725, 0.7412, 0.3491]], "relaxed_in": "r²SCAN", "starting_structure": "a calculated one from the Materials Project"}, "values": {"powder_d_pm_per_V": 2.38, "largest_d_with_pump_and_harmonic_polarised_alike_pm_per_V": 5.21, "light_polarised_for_that_d": "along c", "d_pm_per_V": {"d33": -5.21, "d32": -0.7, "d31": -0.1}, "refractive_indices_for_light_polarised": {"along a": 1.619, "along b": 1.566, "along c": 1.611}, "miller_ratio_pm_per_V": 0.631}, "ground_state": {"method": "r²SCAN", "program": "dft", "energy_above_hull_meV_per_atom": 0, "magnetic_order": "none"}, "run_times": {"this_property": ["r²SCAN DFPT Raman tensors and χ⁽²⁾ with their ground state (24 atoms, 12 k-points, 36-point k-mesh for the density and further k-points of its own for the field's response): 1.9 min on 16 vCPUs (AMD EPYC)."]}}